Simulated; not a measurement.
{"what": "Modifying a surface, as before an etch: OH replaced by Cl, on a rearranged form of amorphous Al₂O₃ with OH", "coverage": "6 exchanges in the cell, which is 5.4 per nm²", "series": "The coverage changes, through 1, 2, 4 and 6 in the cell.", "method": "Plane-wave PAW DFT in our DFT code, with a smooth cutoff centred on 570 eV, a Γ-centred 2×2 mesh, a dipole correction, and Gaussian smearing of 0.02 eV, extrapolated to zero. Slabs and gases were relaxed in r²SCAN+rVV10. RPBE, rev-vdW-DF2 and HSE06 are single points on the r²SCAN+rVV10 structures and lattice, and of those only rev-vdW-DF2 has dispersion. The cell keeps the untreated lattice, so a modified layer can be strained. Energies have no zero-point, thermal or spin–orbit terms, and none is a barrier. Each slab's energy had a search for lower electronic states, spin-polarised ones included (a lighter one in HSE06). Each gas is the lowest of a few shapes, in each functional's own lowest spin, which needn't be the measured ground state.", "starting_surface": "Al₃₆H₁₄O₆₁, over 110.9 Å². The slab was cut from a glass that the learned potential PET-MAD-S 1.6 quenched from the melt, and that r²SCAN+rVV10 relaxed to zero stress. Its lower part is held, and carries three split water molecules. That potential placed the water, and annealed the slab, and r²SCAN+rVV10 then chose among several forms. This is one patch of 1.1 nm² of one glass, whose sites differ from each other and from other patches'. All that, and any count in its name, describes the surface as it was first made. A further search with nothing added, on learned potentials and then in DFT, found a rearranged form, which is the start here. Its energy against the first, in eV a cell, is -0.96 in r²SCAN+rVV10, -0.97 in RPBE and -1.06 in rev-vdW-DF2. Back bonds broken: 7 Al–O. New ones: 8 Al–O. It has 2 fewer OH and 1 more H₂O. Some H has gone into the slab, down to 3.5 Å under the first form's top cation. Atoms other than H, N, O, S and halogens that lie over 1.2 Å from the first places that they best match: 1 Al (up to 1.3 Å). A real surface needn't have this form.", "search": "Basin hopping with short anneals, on the learned potentials PET-MAD-XS and PET-MAD-S (1.6), which have no spin, tried 6,396 structures, with the added atoms on the surface, in its bonds and beneath it. From the lowest, 200 more were tried on another learned potential. The lowest from a search that began on the surface as it was first made was a start and a candidate too. The lowest structures at a neighbouring coverage (after a further search) and with other added elements were also tried here, first on a learned potential. The surface's own atoms could move, but none was added or lost beyond the exchange, which fixes only the net composition. A structure didn't count if a molecule had come off (but for a hydride that hydrogen bonds hold), if two like added atoms had bonded, if one lay among the held atoms, or if it stood over 6 Å above the starting top. DFT calculated 21 of them and relaxed 13, with PET-MAD-S choosing the optimiser's steps. The lowest in this cell needn't be the real surface's form, nor one that it can reach.", "known_errors": "This surface's values haven't been checked against measurements. On elemental metals, r²SCAN+rVV10 overbound 14 measured adatoms by a mean 12% of their bonds (0.41 eV), and RPBE erred by 5%. Against nine measured enthalpies of reactions among main-group gases, the bare electronic energies were off by a mean 2% (0.16 eV) in r²SCAN+rVV10, 8% in RPBE, 5% in rev-vdW-DF2 and 2% in HSE06. Against four of tungsten's fluorides, which also lack spin–orbit coupling, r²SCAN+rVV10 overbound by a mean 7% (0.9 eV). Removal energies haven't been checked against measurements, and aren't etch rates. They can jump by several eV between coverages, with how well the hole heals. Of about 1,600 whose remaining atoms another calculation also reached, a fifth were over 10% lower with the rest in its lowest known form. RPBE's removal energies can be far below the others'. In one test each on Si, TiN and HfO₂, relaxing the slabs in RPBE at its own volume raised them by 1, 5 and 19% (up to 0.65 eV), which closed under a fifth of that difference. A second search, twice as hard and from another seed, ended over 0.05 eV a cell above or below the first in 3 of 78 plain overlayers, and in 33 of 76 rebuilt layers. Those 33 differed by a median 3% of the mean reaction energy (0.04 eV), and four by over 10%. On the same structures and one k-point, VASP differed from our DFT code by a mean 0.7% in both 173 reaction energies (0.01 eV) and 100 removal energies (0.03 eV). Lower structures can still have been missed. A rebuilt layer's shift of levels depends on the structure that its search ended in, which all the methods share. In 76 such layers a second search moved it by a mean 22% (0.24 eV) in r²SCAN+rVV10, and by up to 2 eV, with a change of sign. It moved 78 plain overlayers' shifts by a mean 4%, and seven of those by 0.05 to 0.5 eV.", "lowest_structure_in_r²SCAN+rVV10": "Back bonds broken in the cell, besides those of the atoms that were exchanged: 5. Added atoms that lie beneath a neighbour: 0. Atoms other than H, N, O, S and halogens that lie over 1.2 Å from the starting places that they best match: 2 Al (up to 1.3 Å). New bonds among the surface's own atoms: 7 Al–O. These changes count from the rearranged start. Of the back bonds of the surface as it was first made it breaks fewer (2), so some may only undo that rearrangement. New bonds to the starting surface's terminal groups aren't counted, though those can take part. The starting surface had 1 H₂O more.", "reaction_energies_eV (negative is downhill)": [{"reaction": "OH(surface) + HCl(g) → Cl(surface) + H₂O(g)", "mean_from_the_starting_surface": {"r²SCAN+rVV10": 0.05, "RPBE": -0.05, "rev-vdW-DF2": 0.06, "HSE06": -0.03}, "methods_on_its_sign": "they disagree, though the two with dispersion agree", "mean_from_4_to_6_in_the_cell": {"r²SCAN+rVV10": 0.43, "RPBE": 0.19, "rev-vdW-DF2": 0.34, "HSE06": 0.37}}, {"reaction": "OH(surface) + 1/2 Cl₂(g) → Cl(surface) + 1/2 O₂(g) + 1/2 H₂(g)", "mean_from_the_starting_surface": {"r²SCAN+rVV10": 1.57, "RPBE": 1.41, "rev-vdW-DF2": 1.62, "HSE06": 1.61}, "methods_on_its_sign": "they agree"}], "taking_off_an_atom": {"about": "The energy to take one atom of the surface into the gas, alone or with ligands from within 5 Å. PET-MAD-S ranked up to 12 unlike atoms that have enough within that reach, mostly with only their own and the nearest others, and DFT relaxed what the easiest of those left behind. That had no further search, so each value is an upper bound on its reaction's energy in this cell. A lone atom was taken from a modified site. Bonds and moves are net changes, since a like atom can drop into the hole. Only these products were tried.", "from_this_surface": [{"leaves_as": "AlCl₃(g)", "its_unpaired_electrons_in_r²SCAN+rVV10": 0, "energy_eV": {"r²SCAN+rVV10": 5.17, "RPBE": 3.36, "rev-vdW-DF2": 4.66, "HSE06": 4.43}, "methods_on_the_sign": "they agree", "bonds_cut": {"Al–O": 3, "Al–Cl": 3}, "net_bonds_gained_by_the_rest": {"Al–O": 1}, "its_ligands": "It had 1 of its 3 ligands, and took 2 from other atoms.", "atoms_tried": 9, "largest_move_of_the_rest_Å": 1.24}]}, "the_modified_layer": {"about": "All in r²SCAN+rVV10, as means over each group. For the surface's own atoms, two numbers are the values before and after the modification. Bonds are judged by distance. A back bond joins two of the starting surface's atoms, other than H and terminal groups, and counts as broken once it's 25% longer or another atom has gone into it. ICOHP (more negative for a stronger covalent bond, and not a bond energy) and the bond order ICOBI come from our DFT code's own, still provisional projection, and compare only between bonds of the same elements. Bader's charges are left out where their basins are in doubt. Löwdin's depend on the projection, and show only trends.", "added_atoms": [{"atoms": "5 Cl, bonded to 1 Al", "height_over_those_Å": 1.38, "Bader_charge_e": -0.83, "Löwdin_charge_e": -0.28, "Cl–Al": {"length_Å": 2.119, "range_Å": [2.08, 2.18], "ICOHP_eV": -7.32, "ICOBI": 0.86}}, {"atoms": "1 Cl, bonded to 2 Al", "height_over_those_Å": 1.83, "Bader_charge_e": -0.83, "Löwdin_charge_e": -0.18, "Cl–Al": {"length_Å": 2.369, "range_Å": [2.17, 2.56], "ICOHP_eV": -4.45, "ICOBI": 0.52}}], "lowest_and_highest_added_atom_over_the_starting_top_Å": [-1.92, 0.28], "mean_distance_to_the_nearest_like_added_atom_Å": {"Cl": 3.73}, "the_surface's_atoms": [{"atoms": "5 Al, bonded to 1 Cl of the added atoms", "rise_Å": 0.16, "Bader_charge_e": [2.58, 2.56], "change_of_Löwdin_charge_e": -0.11, "back_bonds_an_atom": {"before": 4.2, "kept": 3.2, "broken": 0.2, "lost_in_the_exchange": 0.8, "new": {"O": 0.2}}, "kept_back_bonds": {"to": "O", "length_Å": [1.831, 1.818], "ICOHP_eV": [-5.48, -5.41], "ICOBI": [0.507, 0.507]}}, {"atoms": "1 Al, bonded to 2 Cl of the added atoms", "rise_Å": 0.87, "Bader_charge_e": [2.57, 2.53], "change_of_Löwdin_charge_e": -0.22, "back_bonds_an_atom": {"before": 3.0, "kept": 2.0, "broken": 1.0}, "kept_back_bonds": {"to": "O", "length_Å": [1.834, 1.802], "ICOHP_eV": [-5.53, -5.42], "ICOBI": [0.527, 0.52]}}], "broken_back_bonds_in_the_cell": 5}, "levels_eV": {"about": "The edges are the highest filled and lowest empty levels on the mesh, from the vacuum over the top face. The whole slab's are often states of its untreated back, so the upper half's take only levels with a third or more of their weight above about the starting slab's middle, and can jump by 1 eV or more as a level crosses that share. They are a thin slab's, which may be surface states, and aren't the bulk's ionisation energy or electron affinity.", "edges": {"r²SCAN+rVV10": {"before": {"whole_slab": [-5.89, -1.68], "upper_half": [-5.89, -1.68]}, "after": {"whole_slab": [-8.02, -4.26], "upper_half": [-8.02, -3.75]}}, "HSE06": {"before": {"whole_slab": [-6.72, -1.47], "upper_half": [-6.72, -1.47]}, "after": {"whole_slab": [-8.68, -4.06], "upper_half": [-8.68, -3.34]}}}, "rise_of_the_vacuum_level_over_the_held_atoms'_potential": {"r²SCAN+rVV10": 2.82, "RPBE": 2.76, "rev-vdW-DF2": 2.69, "HSE06": 2.86}}, "other_structures": {"others_that_r²SCAN+rVV10_relaxed_to_within_0.01_to_0.2_eV_a_cell": 2, "some_with_other_sites_or_bonds (which needn't be the next lowest)": [{"r²SCAN+rVV10_energy_above_this_one_eV_a_cell": 0.58, "added_atoms": "3 Cl bonded to 1 Al; 3 Cl bonded to 2 Al. Broken bonds of the surface's own: 0. New ones: 2."}]}, "structure": {"about": "Relaxed in r²SCAN+rVV10, in Cartesian Å, and without its 65 deepest atoms.", "cell": [[10.363, 0.0, 0.0], [-0.074, 10.699, 0.0], [0.0, 0.0, 31.0]], "added": ["Cl 6.39 10.40 13.97", "Cl 10.07 2.75 13.96", "Cl 6.93 5.79 13.87", "Cl 9.57 10.33 12.36", "Cl 2.73 3.41 11.94", "Cl 3.56 9.70 11.77"], "others": ["H 9.34 6.79 12.77", "Al 7.51 0.07 12.21", "Al 9.24 2.68 12.06", "O 8.98 6.74 11.88", "Al 7.44 5.72 11.80", "H 0.69 8.55 11.77", "O 7.68 1.78 11.74", "O 8.46 4.17 11.45", "O 1.04 7.83 11.21", "O 6.03 4.61 11.11", "O 6.42 7.05 10.85", "O 6.59 9.98 10.81", "Al 6.89 3.12 10.76", "O 3.46 6.40 10.76", "Al 2.76 8.03 10.71", "O 10.25 2.57 10.58", "O 5.35 2.02 10.40", "O 0.61 5.23 10.39", "Al 9.99 6.83 10.35", "Al 5.17 5.90 10.30", "Al 3.66 2.54 10.17", "Al 2.35 5.09 10.04", "Al 7.07 8.41 9.97", "O 8.79 8.55 9.90", "Al 5.79 0.45 9.82", "Al 9.47 4.21 9.79", "Al 0.64 1.32 9.63", "O 0.88 10.28 9.56", "O 8.69 5.89 9.45", "O 2.47 1.44 9.43", "O 3.66 4.01 9.29", "O 7.89 3.13 9.26", "O 2.78 8.57 8.99", "Al 10.06 9.15 8.93"]}, "run_times": ["r²SCAN+rVV10 relaxation of the starting surface in our DFT code, with other functionals' single points, 2 runs (111 atoms): 386 to 789 s each on 16 vCPUs (AMD EPYC, Intel Xeon).", "r²SCAN+rVV10 relaxations of a gas in our DFT code, with other functionals' single points, 6 runs (2 to 4 atoms): 29 to 800 s each on 8 vCPUs (AMD EPYC).", "r²SCAN+rVV10 relaxations with the treatment undone, in our DFT code (111 atoms): 409 s on 16 vCPUs (Intel Xeon).", "HSE06 single points in our DFT code, from r²SCAN+rVV10's states, 2 runs (105 to 111 atoms): 566 to 940 s each on 32 vCPUs (Intel Xeon).", "basin hopping on the learned potentials PET-MAD-XS and PET-MAD-S (1.6), 3 runs (105 atoms): 1,754 to 2,187 s each on 16 vCPUs (AMD EPYC, Intel Xeon).", "random changes to structures, with no calculation: 9 s on 4 vCPUs (Intel Xeon).", "relaxations with a learned potential, and not DFT, 3 runs (105 atoms): 2 to 25 s each on one shared H100.", "r²SCAN+rVV10 relaxations of a coverage's candidates in our DFT code, with other functionals' single points (105 atoms): 1,928 s on 16 vCPUs (Intel Xeon).", "r²SCAN+rVV10 relaxations of the surfaces that products leave behind, in our DFT code, with other functionals' single points (101 atoms): 435 s on 16 vCPUs (AMD EPYC)."]}